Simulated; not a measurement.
{"formula": "Y2GaAlC", "space_group": "P4/mmm", "property": "plasma frequency and Fermi velocity", "method": {"name": "r²SCAN", "program": "The DFT code and BoltzTraP2 26.3.1", "known_error": "In our tests on 28 metals, its plasma frequencies missed the measured ones by 13% in the median and were mostly too high, most of all in the magnets Fe and FeSn, at 1.7 and 2.6 times the measured."}, "notes": ["BoltzTraP2 interpolated the bands from 504 irreducible k-points. The sums over the Fermi surface are at 300 K, without spin–orbit coupling. The plasma frequency is Drude's, unscreened. All electrons are taken to have one mean free path λ, which isn't calculated. Correlations that make electrons heavier are left out."], "structure": {"cell": {"a": 4.977, "c": 3.891}, "sites": [["Y", "2e", 0, 0.5, 0.5], ["Ga", "1a", 0, 0, 0], ["Al", "1c", 0.5, 0.5, 0], ["C", "1d", 0.5, 0.5, 0.5]], "relaxed_in": "r²SCAN", "starting_structure": "a calculated one from the Alexandria database"}, "values": {"plasma_frequency_eV": 3.1, "rms_fermi_velocity_1e5_m_per_s": 5.62, "resistivity_times_mean_free_path_1e-16_ohm_m2": 30.0, "lowest_plasma_frequency_eV": 3.09, "highest_plasma_frequency_eV": 3.12, "resistivity_times_mean_free_path_along_best_axis_1e-16_ohm_m2": 27.4, "resistivity_times_mean_free_path_along_worst_axis_1e-16_ohm_m2": 31.4}, "ground_state": {"method": "r²SCAN", "program": "dft", "energy_above_hull_meV_per_atom": 75, "magnetic_order": "none"}, "notes_on_the_results": {"notes": ["The plasma frequency is 3.09 eV in the ab plane and 3.12 along c, with a root mean square of 3.10. On their own k-mesh, these sums have 0.22 states per eV and atom at the Fermi level.", "The resistivity times λ is 31.4 × 10⁻¹⁶ Ω m² in the ab plane and 27.4 along c, with a harmonic mean of 30.0."]}, "run_times": {"this_property": ["r²SCAN single point with band energies, 4 runs (5 atoms, 448 k-points): from 8 s (bands at 90 k-points) to 21 s (bands at 320 k-points) on 4 vCPUs, summing to 49 s.", "r²SCAN single point with band energies (5 atoms, 448 k-points, bands at 504 k-points): 3 s on 16 vCPUs (AMD EPYC).", "BoltzTraP2, band interpolation and Boltzmann transport, 3 runs (5 atoms): from 4 s (3 bands, 90 irreducible k-points) to 7 s (4 bands, 504 irreducible k-points) on 4 vCPUs (AMD EPYC), summing to 17 s.", "Together these used 5.2 vCPU-minutes."]}}